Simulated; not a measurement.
{"material": "amorphous SiO₂/largely crystalline HfO₂ with an oxide layer of 75% Pm and 25% Mg", "family": "dipole layers between amorphous silica and largely crystalline hafnia", "design": {"dopant": "Pm", "codopant": "Mg", "share": 25}, "added_cations_1e14_per_cm2": {"Mg": 1.81, "Pm": 5.44}, "method": "Learned potentials made this structure. NEP89 quenched the two films, and PET-MAD relaxed them, and then, with every mass set to 25 u, melted the middle of the stack at 5000 K, held it at 3200 K for 4.5 ps, cooled it to 1400 K in 9 ps and then to 100 K, and relaxed it. r²SCAN in our DFT code at 500 eV (PAW, Γ point, dipole correction) then relaxed it for up to 12 steps, towards 0.12 eV/Å. Atoms tagged 0 stayed where the potentials put them, and those tagged 2 moved as one body. The undoped stacks' and crystalline oxides' values were calculated beforehand in our DFT code, with the same PAW files. A threshold shift is the vacuum step of a blank, which is the same stack with a layer of HfO₂, less this stack's. The learned potential is poor for open 4f shells, so it melted La in place of Pm, and only the DFT relaxation tells the two apart. There Pm is trivalent, with its 4f electrons held in the core, so their levels are left out of the gap.", "check_against_measurements": "This method missed its check: for six elements, differences between mean shifts were 0.32 V off, where 0.25 was allowed and predicting no change gives 0.44. That supports a large change's direction, and not its size. The other quantities are unchecked. No measured shift was compared for Pm.", "limits": "There is no silicon channel, gate metal or fixed charge, and the layer was put at the interface by hand. The potentials have no explicit long-range electrostatics. PET-MAD's energies favour large dipoles more than r²SCAN's do, so it probably exaggerates differences between layers. The slab's free faces can set its gap. The melt's height is fixed by an assumed volume for each oxide, which the added thickness mostly repeats.", "note": "This is one small glass. Its step scatters from glass to glass by 0.6 to 1.2 V, depending on the layer, so only the mean of many is a prediction. A state's shares are as our DFT code divides it among the atoms, and another division would give other shares.", "caution": "Some of these results are doubtful; see the notes after them.", "zero_of_the_shifts": "The blank only adds HfO₂ to HfO₂, which should shift nothing, yet its vacuum step lies 0.26 ± 0.05 V from that of the stack with no layer, for an unknown cause. So the zero of these shifts is unsure by about that much, and those from the blank were mostly more negative than the measured ones.", "threshold_shift_of_all_cells_V": {"mean": -0.619, "standard_error": 0.078, "cells": 128, "mean_from_the_stack_with_no_layer": -0.355}, "r2SCAN": {"vacuum_step_hafnia_less_silica_eV": -0.648, "slab_gap_eV": 4.091, "highest_filled_state_shares": {"Si": 0.03, "O": 0.95, "Hf": 0.01, "Pm": 0.01, "Mg": 0.0}, "lowest_empty_state_shares": {"Si": 0.03, "O": 0.49, "Hf": 0.08, "Pm": 0.4, "Mg": 0.0}, "threshold_shift_V": -1.444, "largest_force_left_eV_per_angstrom": 0.104, "dopants": {"Mg": {"effective_coordination_number": 4.98, "oxygen_bond_angstrom": 2.046, "share_of_its_oxygens_on_Si": 0.18, "share_of_its_oxygens_on_Hf": 0.73}, "Pm": {"effective_coordination_number": 5.35, "oxygen_bond_angstrom": 2.378, "share_of_its_oxygens_on_Si": 0.48, "share_of_its_oxygens_on_Hf": 0.56}}, "Si_O_Si_bridges": 41, "oxygens_on_one_Si": 14, "O_O_bonds": 0}, "structure_from_the_learned_potentials": {"cell_angstrom": [10.5, 10.5, 29.0], "elements": "Si O Si Si Si O O O O Si O O Si O O O O O Si O O Si O O Si Si O Si O Si O O O O Si O O Si O Si O O O Si Si O Si Si Si O Si O O O Si O O O O O O O O Si O O O O O Si O O O Hf Hf Hf Hf Hf Hf O Hf O Hf O O O O O Hf Hf O O O O Hf O O O Hf O O O O O Hf O O O O Hf Hf Hf Hf O O O O O O O O Hf O Hf O O O Hf O O O O Hf O O O O Hf O Hf O O Hf O Pm Pm Mg Mg Pm O Pm O Pm O O O O O O O O O Pm", "tags": "1111011000111011111000110010011000100100011110010011110001100100001101111212212111112121222112222111121212112122121122111121122111221122222212221111111111111111111", "positions_angstrom": [[9.609, 7.968, 12.092], [10.023, 9.514, 12.559], [6.412, 9.727, 11.111], [2.256, 7.168, 9.647], [8.864, 7.868, 6.484], [9.928, 1.696, 12.055], [1.398, 5.958, 10.424], [5.533, 2.681, 6.822], [7.373, 4.471, 6.182], [2.384, 2.802, 9.037], [6.165, 0.993, 15.839], [9.234, 3.887, 10.482], [4.424, 4.977, 12.106], [10.433, 10.126, 8.712], [5.808, 0.621, 10.524], [8.966, 1.42, 9.865], [9.42, 7.938, 10.456], [3.509, 1.982, 9.876], [8.089, 7.571, 9.573], [9.747, 3.645, 5.533], [7.304, 3.575, 8.626], [9.928, 2.061, 5.913], [3.022, 5.878, 12.501], [2.722, 10.126, 12.544], [4.35, 5.27, 8.942], [6.373, 3.944, 7.332], [2.605, 8.013, 10.997], [0.784, 9.171, 7.7], [3.167, 4.187, 8.822], [1.43, 5.88, 12.104], [0.692, 4.787, 13.067], [6.188, 0.344, 5.803], [8.029, 0.079, 7.648], [1.421, 7.861, 8.386], [10.011, 2.442, 10.599], [2.064, 2.247, 7.574], [4.922, 0.519, 8.155], [6.001, 2.545, 15.328], [10.311, 8.581, 6.563], [8.949, 4.845, 6.314], [3.718, 6.763, 9.021], [4.451, 2.951, 15.164], [0.541, 7.253, 12.578], [8.486, 4.572, 9.188], [4.457, 0.72, 9.644], [1.906, 10.106, 7.017], [2.13, 1.106, 6.44], [9.058, 0.36, 12.6], [5.07, 1.144, 6.655], [5.334, 5.141, 7.673], [0.524, 1.351, 16.225], [7.719, 10.268, 11.873], [3.967, 3.47, 12.441], [7.858, 5.959, 9.76], [7.746, 10.481, 6.042], [3.649, 1.097, 5.857], [9.071, 6.394, 5.809], [4.9, 5.08, 10.494], [5.605, 5.635, 13.04], [9.815, 1.931, 7.542], [0.899, 1.515, 5.442], [6.47, 3.493, 16.677], [9.45, 4.824, 7.871], [9.256, 0.728, 8.481], [8.181, 7.773, 7.969], [7.981, 8.925, 5.603], [1.649, 7.328, 16.1], [8.652, 0.74, 14.068], [8.751, 1.072, 5.325], [3.504, 9.274, 11.456], [6.89, 8.548, 10.085], [1.004, 2.672, 9.971], [1.952, 3.996, 19.777], [7.214, 9.266, 23.246], [8.643, 3.172, 17.381], [8.964, 6.682, 22.147], [5.461, 1.43, 22.144], [3.804, 10.434, 19.492], [5.461, 6.68, 22.148], [5.476, 1.303, 19.982], [5.376, 2.659, 18.333], [9.088, 0.572, 19.881], [8.14, 10.296, 15.697], [1.44, 2.744, 16.201], [1.96, 0.061, 23.615], [7.28, 1.766, 18.284], [0.216, 5.273, 21.667], [1.885, 6.48, 19.948], [0.213, 9.269, 23.246], [1.961, 6.68, 22.151], [0.209, 0.023, 21.662], [3.759, 1.435, 18.11], [4.345, 9.368, 17.634], [3.71, 0.018, 21.66], [0.212, 4.017, 23.248], [7.213, 2.543, 21.856], [1.96, 2.867, 23.672], [5.322, 6.575, 20.084], [10.433, 4.976, 19.568], [9.324, 4.404, 15.85], [9.049, 6.471, 20.038], [8.963, 8.118, 23.673], [3.591, 3.968, 17.809], [5.461, 0.059, 23.617], [5.431, 7.857, 18.536], [0.213, 7.799, 21.856], [10.494, 3.168, 18.372], [9.496, 8.898, 15.731], [8.96, 0.059, 23.621], [4.961, 9.627, 15.732], [8.963, 1.431, 22.146], [3.712, 9.266, 23.245], [0.422, 10.285, 19.456], [1.962, 8.12, 23.675], [7.285, 9.293, 17.844], [5.526, 9.31, 19.907], [7.214, 0.016, 21.661], [3.711, 7.793, 21.859], [3.727, 6.718, 18.038], [2.248, 9.157, 19.396], [5.132, 9.031, 11.932], [7.177, 0.107, 19.459], [0.212, 2.551, 21.853], [2.029, 2.607, 18.348], [7.252, 6.199, 15.114], [7.213, 7.793, 21.857], [8.959, 5.309, 23.618], [1.704, 7.54, 18.181], [1.97, 1.196, 19.983], [6.635, 6.467, 17.797], [5.462, 2.867, 23.67], [3.708, 5.266, 21.665], [3.648, 5.212, 19.526], [5.446, 4.103, 19.593], [7.21, 5.267, 21.662], [3.711, 2.544, 21.857], [5.46, 5.308, 23.62], [3.711, 4.015, 23.248], [8.964, 2.868, 23.674], [1.959, 1.432, 22.142], [0.379, 5.926, 17.836], [5.462, 8.118, 23.671], [7.212, 4.015, 23.246], [1.962, 5.31, 23.627], [5.176, 5.599, 15.867], [8.756, 7.234, 17.238], [7.051, 5.424, 19.698], [6.452, 7.534, 13.789], [1.439, 9.018, 14.455], [6.766, 9.221, 14.78], [2.935, 1.883, 13.687], [6.955, 3.046, 14.157], [0.963, 5.025, 15.608], [1.026, 0.684, 17.641], [10.452, 8.619, 18.463], [4.727, 7.718, 15.168], [8.469, 4.418, 18.85], [9.402, 1.442, 16.473], [3.432, 10.455, 14.967], [0.867, 0.688, 14.814], [8.324, 7.299, 12.774], [3.576, 9.939, 9.987], [8.123, 4.848, 13.57]]}, "structure_after_r2SCAN": {"cell_angstrom": [10.5, 10.5, 29.0], "elements": "Si O Si Si Si O O O O Si O O Si O O O O O Si O O Si O O Si Si O Si O Si O O O O Si O O Si O Si O O O Si Si O Si Si Si O Si O O O Si O O O O O O O O Si O O O O O Si O O O Hf Hf Hf Hf Hf Hf O Hf O Hf O O O O O Hf Hf O O O O Hf O O O Hf O O O O O Hf O O O O Hf Hf Hf Hf O O O O O O O O Hf O Hf O O O Hf O O O O Hf O O O O Hf O Hf O O Hf O Pm Pm Mg Mg Pm O Pm O Pm O O O O O O O O O Pm", "tags": "1111011000111011111000110010011000100100011110010011110001100100001101111212212111112121222112222111121212112122121122111121122111221122222212221111111111111111111", "positions_angstrom": [[9.745, 7.939, 11.948], [10.101, 9.493, 12.365], [6.468, 9.772, 11.109], [2.267, 7.171, 9.629], [8.864, 7.868, 6.484], [10.018, 1.7, 11.972], [1.424, 5.943, 10.381], [5.533, 2.681, 6.822], [7.373, 4.471, 6.182], [2.384, 2.802, 9.037], [6.585, 0.852, 15.519], [9.243, 3.915, 10.48], [4.422, 4.908, 12.101], [10.433, 10.126, 8.712], [5.809, 0.653, 10.534], [8.939, 1.457, 9.837], [9.539, 7.9, 10.319], [3.48, 1.943, 9.869], [8.127, 7.566, 9.565], [9.747, 3.645, 5.533], [7.304, 3.575, 8.626], [9.928, 2.061, 5.913], [3.055, 5.874, 12.483], [2.774, 10.178, 12.384], [4.35, 5.27, 8.942], [6.373, 3.944, 7.332], [2.656, 7.997, 10.979], [0.784, 9.171, 7.7], [3.167, 4.187, 8.822], [1.493, 5.882, 12.045], [0.692, 4.82, 12.989], [6.188, 0.344, 5.803], [8.029, 0.079, 7.648], [1.421, 7.861, 8.386], [10.02, 2.463, 10.548], [2.064, 2.247, 7.574], [4.922, 0.519, 8.155], [6.53, 2.391, 14.938], [10.311, 8.581, 6.563], [8.949, 4.845, 6.314], [3.718, 6.763, 9.021], [4.977, 2.806, 14.864], [0.68, 7.289, 12.493], [8.476, 4.584, 9.186], [4.465, 0.714, 9.638], [1.906, 10.106, 7.017], [2.13, 1.106, 6.44], [9.179, 0.355, 12.512], [5.07, 1.144, 6.655], [5.334, 5.141, 7.673], [1.012, 1.274, 15.89], [7.76, 10.352, 11.868], [3.841, 3.436, 12.385], [7.838, 5.966, 9.742], [7.746, 10.481, 6.042], [3.649, 1.097, 5.857], [9.071, 6.394, 5.809], [4.901, 5.062, 10.49], [5.577, 5.502, 13.081], [9.815, 1.931, 7.542], [0.899, 1.515, 5.442], [7.06, 3.346, 16.287], [9.45, 4.824, 7.871], [9.256, 0.728, 8.481], [8.181, 7.773, 7.969], [7.981, 8.925, 5.603], [2.134, 7.21, 15.721], [8.96, 0.709, 14.012], [8.751, 1.072, 5.325], [3.573, 9.266, 11.373], [6.984, 8.587, 10.109], [0.991, 2.718, 9.914], [2.56, 3.845, 19.42], [7.819, 9.156, 22.844], [9.176, 3.065, 17.072], [9.569, 6.572, 21.745], [6.067, 1.32, 21.742], [4.41, 10.288, 19.109], [6.067, 6.569, 21.746], [6.065, 1.168, 19.582], [5.95, 2.487, 17.903], [9.687, 0.503, 19.487], [8.563, 10.111, 15.568], [2.039, 2.591, 15.677], [2.566, -0.049, 23.214], [7.831, 1.564, 17.853], [0.822, 5.163, 21.266], [2.471, 6.348, 19.539], [0.818, 9.158, 22.845], [2.567, 6.57, 21.75], [0.814, -0.088, 21.261], [4.336, 1.291, 17.713], [4.935, 9.254, 17.328], [4.316, -0.093, 21.258], [0.818, 3.906, 22.847], [7.819, 2.433, 21.455], [2.565, 2.756, 23.27], [5.899, 6.434, 19.689], [11.054, 4.846, 19.195], [9.79, 4.349, 15.572], [9.649, 6.35, 19.577], [9.569, 8.007, 23.272], [4.153, 3.857, 17.388], [6.067, -0.052, 23.215], [6.049, 7.669, 18.122], [0.819, 7.689, 21.455], [11.207, 3.24, 17.749], [9.991, 8.766, 15.417], [9.566, -0.051, 23.219], [5.385, 9.468, 15.413], [9.569, 1.321, 21.744], [4.318, 9.156, 22.843], [1.021, 10.189, 19.085], [2.568, 8.01, 23.273], [7.944, 9.139, 17.519], [6.142, 9.144, 19.513], [7.82, -0.094, 21.259], [4.317, 7.682, 21.457], [4.314, 6.565, 17.65], [2.83, 9.047, 19.012], [5.179, 9.058, 11.891], [7.766, -0.028, 19.11], [0.817, 2.44, 21.452], [2.642, 2.498, 17.957], [7.664, 5.937, 14.854], [7.819, 7.683, 21.456], [9.565, 5.198, 23.216], [2.304, 7.441, 17.79], [2.569, 1.089, 19.591], [7.348, 6.295, 17.533], [6.068, 2.756, 23.269], [4.314, 5.155, 21.263], [4.249, 5.082, 19.132], [6.035, 3.955, 19.143], [7.815, 5.157, 21.261], [4.317, 2.433, 21.455], [6.066, 5.198, 23.219], [4.316, 3.905, 22.846], [9.569, 2.757, 23.272], [2.565, 1.322, 21.741], [0.901, 5.881, 17.477], [6.068, 8.008, 23.27], [7.818, 3.904, 22.844], [2.568, 5.199, 23.226], [5.64, 5.314, 15.525], [9.4, 7.174, 17.062], [7.668, 5.238, 19.303], [6.857, 7.316, 13.701], [1.651, 8.9, 14.195], [7.258, 9.067, 14.547], [3.275, 1.666, 13.677], [7.428, 2.912, 13.736], [1.419, 4.882, 15.409], [1.6, 0.632, 17.28], [11.045, 8.54, 18.088], [5.321, 7.522, 15.132], [9.128, 4.023, 18.768], [9.926, 1.36, 16.242], [3.744, 10.12, 14.72], [1.23, 0.566, 14.488], [8.522, 7.125, 12.566], [3.648, 9.873, 9.887], [8.723, 4.703, 13.445]]}, "notes_on_the_results": {"known_limit": "Where our DFT code holds a lanthanide's 4f shell in the core, it uses pslibrary's PAW files with an added f projector. That projector was set by agreement with VASP, so a repeat in VASP isn't wholly independent. "}, "run_times": ["melt and quench of 2 cells with the learned potential PET-MAD, 64 runs (163 atoms): 2,687 to 6,973 s each on 4 vCPUs (AMD EPYC, Intel Xeon).", "r²SCAN relaxation in our DFT code, 128 runs (163 atoms): 160 to 1,145 s each on 16 vCPUs (AMD EPYC, Intel Xeon).", "HSE06 single point in our DFT code, 4 runs (163 atoms): 549 to 961 s each on 16 vCPUs (AMD EPYC, Intel Xeon)."]}